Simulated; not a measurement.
{"material": "amorphous Ge₃₅As₁₇Se₄₈", "nominal_atomic_percent": {"As": 17.0, "Ge": 35.0, "Se": 48.0}, "how_its_cells_were_made": "A learned potential (a NEP) cooled 6 melts of about 100 atoms (starting temperature 1200 K) at 0.7 K/ps, under 0.3 GPa, and another, PET-MAD, annealed them. VASP, in r²SCAN+rVV10 without spin, then relaxed each glass's atoms and volume at 0 K. The melts were cooled under a load, which was chosen to bring six trial glasses near their measured densities. So fast a quench leaves more disorder than a real glass has, and the composition may really crystallise or unmix.", "cell": "Number 1 of 6. One cell's values scatter about the glass's.", "atoms_in_the_cell": {"As": 16, "Ge": 34, "Se": 47}, "structure": {"method": "A learned potential's quench, last relaxed in r²SCAN+rVV10 by our DFT code.", "cubic_cell_side_angstrom": 13.787, "positions_angstrom": {"As": [[8.76, 9.86, 2.66], [13.12, 7.25, 0.13], [5.03, 8.5, 2.05], [13.09, 5.49, 6.7], [11.73, 13.28, 7.42], [12.34, 0.56, 11.34], [0.56, 13.23, 10.53], [11.92, 6.12, 4.63], [11.37, 8.56, 1.16], [5.08, 13.02, 9.52], [11.29, 10.72, 9.96], [2.9, 9.83, 5.58], [7.85, 11.0, 9.14], [2.91, 4.87, 7.53], [6.32, 12.12, 7.52], [12.09, 7.11, 11.7]], "Ge": [[6.22, 2.64, 7.41], [12.53, 8.57, 4.76], [3.62, 1.74, 12.74], [7.22, 2.71, 13.72], [8.74, 7.77, 9.89], [3.51, 7.84, 8.96], [3.3, 7.64, 12.84], [4.52, 9.87, 7.69], [12.65, 5.11, 1.2], [9.52, 0.7, 0.59], [11.14, 9.45, 12.32], [4.88, 10.89, 12.54], [0.13, 0.1, 8.2], [3.63, 11.7, 4.12], [3.89, 13.6, 1.41], [4.18, 8.07, 4.35], [8.1, 3.49, 9.03], [9.79, 6.87, 1.57], [5.65, 5.32, 12.2], [5.43, 10.84, 2.54], [10.84, 13.2, 9.71], [10.34, 5.14, 11.97], [1.22, 4.66, 12.19], [10.56, 1.85, 6.65], [7.55, 0.47, 7.28], [2.97, 1.09, 6.09], [13.69, 11.28, 2.58], [11.03, 5.19, 8.1], [10.66, 10.1, 4.26], [11.61, 10.81, 7.5], [13.62, 3.16, 5.99], [11.99, 13.03, 13.44], [4.53, 5.19, 5.66], [0.29, 6.23, 10.33]], "Se": [[2.16, 2.7, 11.12], [2.99, 5.45, 13.68], [5.94, 3.35, 5.1], [4.65, 0.04, 4.73], [13.68, 10.92, 10.23], [7.21, 10.91, 4.15], [5.86, 1.93, 11.92], [6.75, 12.01, 11.12], [1.84, 8.15, 10.98], [7.62, 1.33, 1.85], [8.25, 7.53, 3.2], [8.9, 0.6, 5.36], [3.44, 11.29, 9.43], [3.14, 13.17, 12.82], [9.05, 4.48, 6.96], [13.42, 9.45, 6.8], [6.4, 11.69, 0.55], [3.51, 2.27, 1.22], [11.38, 3.92, 10.06], [4.37, 5.62, 9.33], [11.81, 12.14, 3.76], [10.82, 7.51, 8.68], [2.98, 9.18, 0.89], [9.59, 10.32, 6.38], [0.17, 2.45, 8.24], [11.76, 0.93, 1.36], [6.84, 4.92, 0.58], [13.78, 5.38, 3.31], [1.63, 13.0, 6.61], [13.51, 3.4, 13.61], [10.37, 4.62, 1.73], [13.57, 11.31, 0.18], [9.27, 2.23, 12.57], [0.42, 9.01, 3.11], [11.95, 2.18, 4.67], [3.96, 1.98, 8.09], [1.91, 2.82, 4.81], [8.03, 5.59, 10.65], [5.53, 7.88, 12.19], [9.73, 12.25, 13.57], [8.78, 8.93, 11.96], [6.94, 8.86, 8.65], [2.04, 7.13, 7.2], [8.78, 0.66, 9.44], [1.75, 12.81, 2.99], [3.22, 5.94, 3.83], [5.84, 7.2, 5.87]]}}, "density": {"method": "The volume that VASP's r²SCAN+rVV10 gave after the learned potential's quench.", "known_error": "It was about 4% under the measured density in 32 chalcogenide glasses and films.", "g_per_cm3": 4.68}, "thermal_conductivity": {"method": "Calculated by the harmonic theory of Allen and Feldman, in r²SCAN+rVV10 without spin, by our plane-wave PAW DFT code. That relaxed the cell's atoms again at its volume, to 0.003 eV/Å, and found its force constants by perturbation theory, at 300 eV and Γ. They were interpolated to 4×4×4 wavevectors, with the long-ranged forces of the Born charges. A mode's diffusivity sums its couplings to the others by the heat flux, and we gave that sum's delta function a Gaussian's standard deviation of 0.43 meV, which is four spacings of the lower half of the modes. The modes have Bose–Einstein statistics, and the structure is frozen at every temperature. Anharmonicity, the long free paths of sound waves, any electrons' heat and a film's interfaces are left out.", "known_error": "It usually reads low, and it failed its check on changes. For about 35 chalcogenide glasses and films at room temperature, it gave a median of about 0.75 of the measured value, and 0.6 to 1.15 for eight in ten. Most bulk selenides read about 0.7, as did Ge₂Sb₂Te₅, the best-measured film, while one laboratory's films and two Te-rich glasses mostly read high. It followed the changes among bulk Ge–Ga–Se glasses, but among like tellurides it did worse than assuming none. Other temperatures are unchecked, and many such glasses soften or crystallise below 600 K.", "at_300_k_w_per_m_k": 0.199, "along_x_y_and_z_at_300_k_w_per_m_k": [0.206, 0.216, 0.175], "by_temperature_w_per_m_k": {"100 K": 0.177, "150 K": 0.189, "200 K": 0.195, "250 K": 0.198, "300 K": 0.199, "400 K": 0.201, "500 K": 0.201, "600 K": 0.202}}, "dielectric_response": {"method": "Perturbation theory in r²SCAN+rVV10 by our DFT code, on one shifted k-point, with the ions' part from the harmonic modes at Γ. One soft mode can dominate that part in a cell.", "known_error": "These weren't checked against measurements, and defect levels in a quenched cell's gap can inflate them. In 99 chalcogenide cells the electronic constant was a median 6% above that of a method in VASP, and the static one 9%. In this cell, the program warned that the k-points may be too few for this response.", "electronic_dielectric_constant": 10.4, "static_dielectric_constant": 18.3, "mean_born_charges_e": {"As": 0.15, "Ge": 2.21, "Se": -1.65}}, "run_times": ["r²SCAN+rVV10 relaxation, perturbation theory with a field and Allen–Feldman sums in our DFT code (97 atoms): 996 s on 16 vCPUs (AMD EPYC)."]}